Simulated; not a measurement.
{"formula": "NiRh4Zn2Ge", "space_group": "P4/mmm", "property": "magnetic ground state among collinear orders", "method": {"name": "r²SCAN", "program": "dft", "known_error": "On metals of V to Ni other than oxides and halides in our tests, it told rightly whether a magnet has a net moment or is an antiferromagnet in 82 of 96, made strong magnets' net moments 14% too large on average, and gave moments to 13 of 22 that have no magnetic order. Its competing phases and elements may have used any of our builds. Put on one zero, their energies agreed within 0.13 meV per atom in nine of ten, but about one magnetic run in fifty ended in another state."}, "notes": ["The moments are spins alone, and a site's is that within a sphere whose radius is about 0.4 of its atom's shortest bond.", "Moments that are too large can reverse the polarisation's sign, as they do in iron.", "In our tests r²SCAN made most magnetic metals' net moments too large, a few by over half. A weak moment can be several times too large, and even a large one may not be real."], "caution": "Some of these results are doubtful; see the notes after them.", "structure": {"cell": {"a": 4.207, "c": 5.935}, "sites": [["Ni", "1a", 0, 0, 0], ["Rh", "4i", 0, 0.5, 0.2527], ["Zn", "1b", 0, 0, 0.5], ["Zn", "1c", 0.5, 0.5, 0], ["Ge", "1d", 0.5, 0.5, 0.5]], "relaxed_in": "r²SCAN", "starting_structure": "a calculated one from the Open Quantum Materials Database"}, "values": {"magnetic_order": "ferromagnetic", "kind_of_order_is_decided_in_this_method": true, "net_moment_μB_per_formula_unit": 2.28, "magnetisation_T": 0.25, "site_moments_μB": {"Ni": 1.19, "Rh": 0.33}, "spin_polarisation_at_fermi_level_percent": -33, "list_of_orders": [{"order": "parallel spins", "energy_meV_per_magnetic_atom": 0}, {"order": "spins opposed in none of the Ni–Ni pairs at 4.21 Å and half at 5.93 Å", "energy_meV_per_magnetic_atom": 36}, {"order": "spins opposed in none of the Ni–Ni pairs at 4.21 Å and all at 5.93 Å", "energy_meV_per_magnetic_atom": 58}, {"order": "spins opposed in all of the Ni–Ni pairs at 4.21 Å and none at 5.93 Å", "energy_meV_per_magnetic_atom": 77}]}, "ground_state": {"method": "r²SCAN", "program": "dft", "energy_above_hull_meV_per_atom": 34}, "notes_on_the_results": {"notes": ["By their coarse meshes of k-points, the list's energies can be several meV off.", "The polarisation is averaged over about 0.1 eV, and is negative since it favours the minority spin.", "This is the lowest state found from nine collinear starts. The list's distances and energies, per Ni, are from rougher runs with fewer k-points, on the structure relaxed from parallel spins. With the two compared states relaxed and with the full k-points, the best other state of short period (spins opposed in none of the pairs at 4.21 Å and all at 5.93 Å) lies 54 meV per Ni higher. An order that turns over less often, as with two layers up and two down, or unevenly, as with one spin in four, lies closer to parallel spins, at +36 meV per Ni in the rougher runs, but isn't counted as the best other state. The list leaves out further states, from +102 up."]}}